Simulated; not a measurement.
{"formula": "Zr4Co3Zn", "space_group": "Pmm2", "property": "magnetic ground state among collinear orders", "method": {"name": "r²SCAN", "program": "dft", "known_error": "On metals of V to Ni other than oxides and halides in our tests, it told rightly whether a magnet has a net moment or is an antiferromagnet in 82 of 96, made strong magnets' net moments 14% too large on average, and gave moments to 13 of 22 that have no magnetic order. Its competing phases and elements may have used any of our builds. Put on one zero, their energies agreed within 0.13 meV per atom in nine of ten, but about one magnetic run in fifty ended in another state."}, "notes": ["The moments are spins alone, and a site's is that within a sphere whose radius is about 0.4 of its atom's shortest bond.", "A label such as Zr2 counts that element's sites, in the structure's order.", "r²SCAN puts the magnetic metals Cr, Fe and Co too low in energy beside many of their compounds, so one that has been made can seem unstable, most of all where that element is among its competing phases.", "Plain r²SCAN's moments in the antiferromagnetic metals that we tested were about right where the measured ones are large, but 1 to 2 μB too high where those are about 2 μB or less. Plain r²SCAN also gives moments, small or large, to many metals that have no magnetic order."], "caution": "Some of these results are doubtful; see the notes after them.", "structure": {"cell": {"a": 3.229, "b": 4.234, "c": 9.953}, "sites": [["Zr", "1a", 0, 0, 0], ["Zr", "1b", 0, 0.5, 0.3031], ["Zr", "1c", 0.5, 0, 0.5123], ["Zr", "1d", 0.5, 0.5, 0.7754], ["Co", "1a", 0, 0, 0.7355], ["Co", "1b", 0, 0.5, 0.5621], ["Co", "1c", 0.5, 0, 0.2282], ["Zn", "1d", 0.5, 0.5, 0.0733]], "relaxed_in": "r²SCAN", "starting_structure": "a calculated one from the Alexandria database"}, "values": {"magnetic_order": "antiferromagnetic", "kind_of_order_is_decided_in_this_method": true, "net_moment_μB_per_formula_unit": 0.0, "site_moments_μB": {"Zr2": [0.05, -0.05], "Zr3": [0.04, -0.04], "Co1": [1.08, -1.08], "Co2": [0.83, -0.83], "Co3": [1.23, -1.23]}, "list_of_orders": [{"order": "the ground state's order (spins opposed in half of the Co1–Co2 pairs at 2.70 Å, half of the Co2–Co3 pairs at 4.25 Å, all of the Co1–Co3 pairs at 5.18 Å and all at 5.27 Å)", "energy_meV_per_magnetic_atom": -5.8}, {"order": "spins opposed in half of the Co1–Co2 pairs at 2.70 Å, half of the Co2–Co3 pairs at 4.25 Å, all of the Co1–Co3 pairs at 5.18 Å and none at 5.27 Å", "energy_meV_per_magnetic_atom": -2.7}, {"order": "spins opposed in all of the Co1–Co2 pairs at 2.70 Å, all of the Co2–Co3 pairs at 4.25 Å, all of the Co1–Co3 pairs at 5.18 Å and none at 5.27 Å", "energy_meV_per_magnetic_atom": -1.6}, {"order": "spins opposed in all of the Co1–Co2 pairs at 2.70 Å, all of the Co2–Co3 pairs at 4.25 Å, none of the Co1–Co3 pairs at 5.18 Å and none at 5.27 Å", "energy_meV_per_magnetic_atom": 0}]}, "ground_state": {"method": "r²SCAN", "program": "dft", "energy_above_hull_meV_per_atom": 90}, "notes_on_the_results": {"notes": ["By their coarse meshes of k-points, the list's energies can be several meV off.", "Spins are opposed in half of the Co1–Co2 pairs at 2.73 Å and in none of the Co1–Co1 pairs at 3.23 Å. The spins form alternating (012) layers, 3.2 Å apart.", "This is the lowest state found from 16 collinear starts. The list's distances and energies, per Co, are from rougher runs with fewer k-points, on the structure relaxed from parallel spins. With the two compared states relaxed and with the full k-points, this state lies 9.4 meV per Co below the state that parallel spins led to. Some spins of a parallel start turned over by themselves, so there is no relaxed parallel state to compare with. The list leaves out further states, from +0.4 up.", "In its magnetic order, a distortion shifts atoms by up to 0.01 Å, which is averaged out in the structure that is given."]}}